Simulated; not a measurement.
{"formula": "Rb2ZrCl8", "space_group": "C2/m", "property": "Bader charges", "method": {"name": "r²SCAN+rVV10, with Bader's analysis of the density", "program": "our DFT code", "known_error": "In our tests on over 100 crystals, our DFT code's and VASP's mean charges of an element differed by 0.01 e in the median, and by about 0.3 e at most, in perchlorates, where our DFT code's match a calculation with all the electrons."}, "notes": ["Sites are numbered by element in the order of the structure's list, and are given only where an element's atoms differ by 0.05 e or more.", "A Bader charge is not an oxidation state: in a salt it's usually smaller, and in an alloy it also counts how the atoms share the space.", "Our own script averages the atoms' charges, and gives any maximum of the density on a bond between two like atoms of a non-metal or metalloid to those atoms.", "The remaining notes are on the crystal's structure and ground state.", "The gap of a halide in r²SCAN+rVV10 is typically 25 to 35% too narrow, by our tests."], "caution": "The crystal's structure or ground state is in some doubt; see the notes after the results.", "structure": {"cell": {"a": 10.531, "b": 8.873, "c": 8.08, "beta": 113.04}, "sites": [["Rb", "4i", 0.2361, 0, 0.6227], ["Zr", "2a", 0, 0, 0], ["Cl", "4i", 0.2383, 0, 0.0141], ["Cl", "4i", 0.4234, 0, 0.3721], ["Cl", "8j", 0.0641, 0.1925, 0.242]], "relaxed_in": "r²SCAN+rVV10", "starting_structure": "a calculated one from the Alexandria database"}, "values": {"mean_charges_e": {"Rb": 0.89, "Zr": 2.47, "Cl": -0.53}, "charges_of_unlike_sites_e": {"Cl1": -0.63, "Cl2": -0.08, "Cl3": -0.71}, "mean_basin_volumes_Å3": {"Rb": 29.1, "Zr": 11.6, "Cl": 32.9}}, "ground_state": {"method": "r²SCAN+rVV10", "program": "our DFT code", "energy_above_hull_meV_per_atom": 70, "magnetic_order": "none"}, "notes_on_the_results": {"notes": ["The basins leave out 4% of the cell, where the density is under 0.001 electrons per bohr³.", "The remaining notes are on the crystal's structure and ground state.", "The crystal's relaxation moved far from the starting structure."]}, "run_times": {"this_property": ["Our DFT code, r²SCAN+rVV10 single point with Bader charges (11 atoms, 120 k-points): 8 s on 16 vCPUs (Intel Xeon)."]}}